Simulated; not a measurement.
{"formula": "La2AgIrO6", "space_group": "R-3", "property": "Mössbauer parameters", "of": {"nucleus": "193Ir"}, "method": {"name": "r²SCAN", "program": "dft", "known_error": "These runs use the DFT code's usual PAW data, as the ground state did."}, "notes": ["The hyperfine field rests on the calculated magnetic order, leaves out its orbital and dipolar parts, which can be as large, and isn't given as a value. It has hardly been tested at this nucleus, and may be several times off.", "Spin–orbit coupling is left out, which can move the gradients at and beside Ir. In our tests it moved some heavy elements' by next to nothing, and Bi's in Bi₂Se₃ by over half.", "The gradients are those of the magnetic state, whose order, uneven filling of the orbitals or slight distortion can give a site a gradient or an asymmetry that the structure's symmetry forbids.", "The gradient at Ir depends on how its open d shell is filled, which spin–orbit coupling, left out here, can change. In our tests on four salts of Fe with nearly degenerate d orbitals, the splittings were mostly 1.6 to 3 times too large.", "The remaining notes are on the crystal's structure and ground state.", "The magnetic orders were compared without spin–orbit coupling, which is strong on Ir, and can change which is lowest.", "r²SCAN can choose the wrong magnetic order, or give one to a crystal that really has none."], "caution": "The crystal's structure or ground state is in some doubt; see the notes after the results.", "values": {"sites": {"Ir": {"isomer_shift_mm_per_s": -0.13, "quadrupole_splitting_mm_per_s": -4.53, "Vzz_1e21_V_per_m2": -29.4, "asymmetry": 0.08, "Vzz_axis": "along c", "contact_hyperfine_field_T": null}}}, "structure": {"cell": {"a": 6.017, "c": 13.226}, "sites": [["Ag", "3a", 0, 0, 0], ["La", "6c", 0, 0, 0.2594], ["Ir", "3b", 0, 0, 0.5], ["O", "18f", 0.0348, 0.288, 0.5832]], "relaxed_in": "r²SCAN", "starting_structure": "a calculated one from the Alexandria database"}, "ground_state": {"method": "r²SCAN", "program": "dft", "energy_above_hull_meV_per_atom": 62, "magnetic_order": "antiferromagnetic"}, "notes_on_the_results": {"notes": ["The parameters are for atoms at rest. Velocities are for the γ ray of 73 keV. The splitting has the sign of eQVzz, for the ground level's tabulated quadrupole moment Q of +751 mb (Stone, IAEA, INDC(NDS)-0833, 2021).", "At Ir the calculation gives a contact hyperfine field of size 58.2 T.", "By Löwdin's projections in the DFT code, Ir's d orbitals hold 6.80 electrons, and dxy + dx²−y² − (dxz + dyz)/2 − dz² is −0.43, with z along the axis of Vzz. These counts move charge from anions to cations, so they compare only between sites with like neighbours, and to about 0.03 electron. A positive imbalance makes Vzz more positive, but uneven p orbitals, which aren't counted, often outweigh it.", "The isomer shift is against Ir metal, from the density at the nucleus by a straight line that is fitted to the measured shifts of 7 sites. So few sites make the known error itself unsure, and five of them are complex ions, which we calculated in salts of our own choice.", "The remaining notes are on the crystal's structure and ground state.", "Without a U, the gap in r²SCAN of a compound with moments on an open d shell can be several times too narrow.", "We don't give the band gap with spin–orbit coupling, which is in doubt."]}, "run_times": {"this_property": ["r²SCAN single point with electric field gradients (20 atoms, 200 k-points, spin-polarised): 66 s on 16 vCPUs (Intel Xeon).", "r²SCAN single point (20 atoms, 200 k-points, spin-polarised): 83 s on 16 vCPUs (AMD EPYC).", "Together these used 40 vCPU-minutes."]}}